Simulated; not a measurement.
{"formula": "Na5InS4", "space_group": "P2_1/m", "property": "lattice thermal conductivity", "of": {"temperature_K": 300}, "method": {"name": "the phonons' Boltzmann equation with three-phonon, four-phonon and isotope scattering, and wave-like tunnelling between branches, on forces from r²SCAN", "program": "The DFT code, phono3py 4.13 and FourPhonon 1.3, with our own scripts for the force constants", "known_error": "In our test of r²SCAN near 300 K on 7 crystals with such strongly damped phonons, it was typically a factor of 1.4 from the measured value, and mostly too low."}, "notes": ["The crystal is taken as perfectly ordered, and any mixing of its elements on one kind of site, as in a solid solution, would usually lower the conductivity, and greatly if their masses differ widely.", "The conductivity is a mean over directions, for the perfect lattice as it is at 0 K, whether or not that survives to this temperature.", "The force constants were fitted to the forces in 70 randomly displaced supercells, with Born charges found by perturbation theory with r²SCAN.", "The strongest bonds set the cubic forces' share, which says little of a loosely held atom.", "The carriers' medians are weighted by the heat that each mode carries, and that of the free path needn't be the product of the other two. These medians follow whichever modes still carry the heat, so more scattering can raise them.", "Branches are counted from the lowest at each wavevector.", "The phonons' mesh has 343 wavevectors, and a listed mode's share of the heat is that of all its equivalent wavevectors together. The modes nearest Γ also stand for the longer waves that the mesh misses, so their shares, and those of the lowest frequencies, depend on the mesh. The four-phonon rates are sampled at random, so the lifetime and share of a mode that is scattered mostly that way can be far off.", "Tunnelling between branches is in the conductivity, and is left out of the shares of the heat and of the medians.", "An element's sites are numbered in the order in which the structure lists them.", "Wavevectors q are in the reciprocal axes of the conventional cell.", "The remaining notes are on the crystal's structure and ground state.", "The gap in r²SCAN is typically 20 to 30% too narrow, by our tests."], "caution": "Some of these results are doubtful; see the notes after them.", "values": {"conductivity_W_per_m_K": 0.91, "conductivity_by_axis_W_per_m_K": {"a": 0.86, "b": 0.97, "c": 0.9}, "principal_conductivities_W_per_m_K": [0.84, 0.93, 0.97], "isotopically_pure_conductivity_W_per_m_K": 0.91, "conductivity_in_100_nm_grains_W_per_m_K": 0.83, "conductivity_by_axis_within_one_100_nm_grain_W_per_m_K": {"a": 0.79, "b": 0.89, "c": 0.8}, "frequency_below_which_heat_is_carried_in_100_nm_grains_cm-1": {"50%": 41, "90%": 179}, "percent_of_heat_by_the_lowest_three_branches_in_100_nm_grains": 66, "lattice_thermal_diffusivity_mm2_per_s": 0.55, "isochoric_heat_capacity_MJ_per_m3_K": 1.67, "heat_carriers": {"median_free_path_nm": 8.8, "median_speed_km_per_s": 2.3, "median_lifetime_ps": 3.6, "percent_of_heat_capacity_that_carries_half_the_heat": 0.66}, "frequency_below_which_heat_is_carried_cm-1": {"50%": 37, "90%": 162}, "percent_of_heat_by_frequency_cm-1": {"0 to 25": 27, "25 to 50": 40, "50 to 75": 12, "75 to 100": 4, "100 to 125": 3, "125 to 150": 3, "150 to 175": 2, "175 to 200": 2, "200 to 225": 1, "225 to 250": 1, "over 250": 4}, "percent_of_heat_by_branch": {"1": 20, "2": 31, "3": 20, "4": 3, "5": 2, "6": 1, "7 to 60": 23}, "modes_that_carry_the_most_heat": [{"branch": 3, "at": "q = (0, 0, 1/7)", "equivalent_wavevectors": 2, "frequency_cm-1": 27, "speed_km_per_s": 4.5, "lifetime_ps": 14, "percent_of_heat": 4.4}, {"branch": 2, "at": "q = (0, 1/7, 1/7)", "equivalent_wavevectors": 4, "frequency_cm-1": 24, "speed_km_per_s": 2.9, "lifetime_ps": 14, "percent_of_heat": 3.1}, {"branch": 3, "at": "q = (0, 1/7, 0)", "equivalent_wavevectors": 2, "frequency_cm-1": 24, "speed_km_per_s": 4.3, "lifetime_ps": 12, "percent_of_heat": 2.9}, {"branch": 2, "at": "q = (0, 1/7, 0)", "equivalent_wavevectors": 2, "frequency_cm-1": 16, "speed_km_per_s": 2.9, "lifetime_ps": 24, "percent_of_heat": 2.8}, {"branch": 2, "at": "q = (1/7, 1/7, 0)", "equivalent_wavevectors": 4, "frequency_cm-1": 22, "speed_km_per_s": 3.1, "lifetime_ps": 8.1, "percent_of_heat": 2.2}, {"branch": 3, "at": "q = (0, 1/7, 1/7)", "equivalent_wavevectors": 4, "frequency_cm-1": 35, "speed_km_per_s": 3.9, "lifetime_ps": 5.1, "percent_of_heat": 2.1}, {"branch": 3, "at": "q = (1/7, 0, 0)", "equivalent_wavevectors": 2, "frequency_cm-1": 25, "speed_km_per_s": 3.5, "lifetime_ps": 8.7, "percent_of_heat": 2.0}, {"branch": 1, "at": "q = (1/7, 0, 0)", "equivalent_wavevectors": 2, "frequency_cm-1": 18, "speed_km_per_s": 2.6, "lifetime_ps": 15, "percent_of_heat": 2.0}], "heat_capacity_weighted_anharmonic_linewidth_percent_of_frequency": 6.4, "cubic_forces_at_classical_thermal_displacements_percent_of_harmonic": 26, "four_phonon_percent_of_heat_carrying_phonons_scattering": 20, "tunnelling_percent_of_conductivity": 36}, "structure": {"cell": {"a": 6.77, "b": 8.768, "c": 7.821, "beta": 91.11}, "sites": [["Na", "2a", 0, 0, 0], ["Na", "2e", 0.0261, 0.25, 0.4726], ["Na", "2e", 0.331, 0.25, 0.8393], ["Na", "4f", 0.3436, 0.5202, 0.335], ["In", "2e", 0.6391, 0.25, 0.1765], ["S", "2e", 0.2714, 0.25, 0.1788], ["S", "2e", 0.7596, 0.25, 0.8798], ["S", "4f", 0.233, 0.5187, 0.6716]], "relaxed_in": "r²SCAN", "starting_structure": "a calculated one from the Materials Project"}, "ground_state": {"method": "r²SCAN", "program": "dft", "energy_above_hull_meV_per_atom": 0, "magnetic_order": "none"}, "notes_on_the_results": {"notes": ["The direction of the lowest principal value lies 32° from a.", "The conductivity would be 19% higher without four-phonon scattering, and unchanged in the relaxation-time approximation.", "Our own correction for the longest sound waves, which phono3py's mesh samples poorly, gives 10% of the conductivity.", "The grains' walls are taken to scatter every phonon. The conductivity in grains includes 0.33 W/(m K) of tunnelling, which was calculated again with the walls' scattering added to the modes' widths. The values by axis within one grain include tunnelling.", "Tunnelling isn't calculated again for the mean values without four-phonon scattering and with one isotope of each element, but is held at 0.33 W/(m K).", "By the fitted force constants, the lowest optical mode at Γ is 57 cm⁻¹, moving the atoms mostly along b, with 38% of its kinetic energy on In, 34% on S (23% on S3) and 28% on Na (11% on Na4); and the lowest mode of the waves that double the cell, at q = (0, 0, 1/2), is 29 cm⁻¹, moving the atoms mostly along b, with 36% of its kinetic energy on S (20% on S3), 33% on Na (11% on Na4) and 31% on In. Under 40 cm⁻¹ the fit can be off by tens of cm⁻¹, and can hide a weak instability. A mode can be low because its atoms are heavy, so these shares needn't show which atom is held most loosely.", "At 300 K its phonons are strongly damped. Heat then also shifts their frequencies, which is left out, and can change the value by a third or more.", "A separate calculation of its harmonic spectrum, by frozen waves, found no imaginary mode at its own wavevectors."]}, "run_times": {"this_property": ["Drawing of randomly displaced supercells: 2 s on 4 vCPUs (AMD EPYC).", "r²SCAN single point, 74 runs: from 5 s (60 atoms, 4 k-points) to 33 s (100 atoms, 4 k-points) on 16 vCPUs, summing to 19 min.", "r²SCAN DFPT permittivity and Born charges with their ground state (20 atoms, 36 k-points, further k-points of its own for the field's response): 39 s on 16 vCPUs (AMD EPYC).", "phono3py and FourPhonon, phonon Boltzmann transport with three-phonon scattering and randomly sampled four-phonon processes, after a fit of force constants to given forces (20 atoms, 343 three-phonon q-points): 7.4 min on 16 vCPUs (AMD EPYC).", "Together these used 7.2 vCPU-hours."]}}